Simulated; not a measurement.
{"material": "amorphous Ge₄₄Te₅₆", "family": "selector and phase-change alloys", "design": {"base": "Te", "second": "Ge", "second_percent": 44, "third": null, "third_percent": 0, "fourth": null, "fourth_percent": 0}, "nominal_atomic_percent": {"Ge": 44.0, "Te": 56.0}, "method": "One cell of this glass, which learned potentials quenched from the melt and DFT then relaxed. One cell's values scatter about the glass's. The melts were cooled under a load, which was chosen to bring six trial glasses near their measured densities. So fast a quench leaves more disorder than a real glass has, and the composition may really crystallise or unmix. VASP then calculated the cells in r²SCAN+rVV10 at one k-point, without spin. A cell counts as relaxed if no force is over 0.15 eV/Å. A learned potential proposes how the ions follow a strain or a field, and directions in which it slides are pinned. That can leave one cell's modulus a fifth too high. The moduli are Voigt's averages, an upper bound. Neighbours are counted within 0.4 Å of the sum of their covalent radii but not across four-membered rings, and their means are over the atoms. The mean bond length averages each kind of bond's median. The formation energy is from the elements' crystals and molecules, whose runs had their own cutoff and k-meshes, with no correction. The electrons' responses are plain r²SCAN's. The spectrum is of independent electrons on a finer mesh, with the empty bands raised by HSE06's shift. Tauc's line is fitted where α is 100,000 to 400,000 per cm. The index is at 1550 nm, from that spectrum alone. The index leaves out the defects' absorption, below the Tauc gap or under 0.25 eV in r²SCAN. A nearly gapless cell's index can be a fifth from the others'.", "check_against_measurements": {"summary": "Against measurements on chalcogenide films and glasses, this method's mean error, and its root-mean-square error in a change, were: density 3% low and 4% (32 cases, and 1 with no value); Young's modulus 14% low and 20% (32 cases); index 7% high and 11% (18 cases); dielectric constant κ 4% high and 24% (8 cases, and 2 with no value); Tauc gap 22% low and 29% (27 cases). Over amorphous materials of all sorts, they were 1% high and 2% for 50 bond lengths, and 1% high and 13% for 53 coordination numbers. Between like materials the Tauc gap did no better than predicting no change. There were too few cases to judge dielectric constant κ. No formation energy or thermal conductivity was compared.", "properties": {"density": {"bar": "met", "least_change_taken_as_resolved": "10%"}, "Young's modulus": {"bar": "missed, with an error in a change of 20%, against a bar of 13% and 44% for predicting no change", "least_change_taken_as_resolved": "22%"}, "refractive index": {"bar": "missed, with an error in a change of 11%, against a bar of 3.5% and 22% for predicting no change", "least_change_taken_as_resolved": "13%"}, "mean bond length": {"bar": "missed, with an error in a change of 2.7% among films, against a bar of 2% and 22% for predicting no change", "least_change_taken_as_resolved": "4%"}, "mean coordination number": {"bar": "missed, with an error in a change of 13% (15% among films), against a bar of 10% and 69% for predicting no change", "least_change_taken_as_resolved": "17%"}}, "failed": {"Tauc gap, between like materials": "an error in a change of 29%, against a bar of 9% and 24% for predicting no change"}}, "atoms_in_the_cell": {"Ge": 44, "Te": 56}, "density_g_per_cm3": 5.713, "youngs_modulus_gpa": 32.494, "mean_coordination": 3.0, "mean_bond_length_angstrom": 2.768, "formation_energy_ev_per_atom": 0.057, "bulk_modulus_gpa": 22.869, "shear_modulus_gpa": 12.862, "failures": [], "structure_from_the_learned_potential": {"cubic_cell_side_angstrom": 14.393, "positions_angstrom": {"Ge": [[13.578, 7.317, 6.144], [11.754, 3.944, 6.181], [5.89, 10.332, 10.016], [13.482, 12.258, 10.398], [6.357, 7.219, 4.714], [11.963, 12.58, 12.691], [8.627, 7.921, 10.826], [8.346, 11.798, 12.668], [5.365, 14.291, 10.314], [10.512, 6.254, 10.917], [0.373, 0.984, 2.497], [12.93, 5.935, 13.294], [8.6, 3.918, 0.231], [2.751, 12.729, 9.391], [5.267, 7.158, 12.412], [1.788, 9.627, 11.364], [10.1, 8.042, 6.342], [0.545, 12.9, 3.07], [3.592, 5.085, 6.191], [0.997, 9.739, 1.154], [6.804, 3.223, 6.356], [9.823, 9.818, 3.635], [1.602, 13.061, 13.115], [11.207, 12.136, 0.811], [10.398, 1.61, 6.54], [1.208, 4.285, 6.636], [9.957, 11.501, 8.468], [5.368, 6.383, 2.543], [11.145, 1.341, 10.184], [11.469, 9.046, 13.903], [6.266, 12.841, 6.438], [7.317, 13.88, 2.132], [1.979, 6.194, 0.518], [9.6, 4.685, 4.227], [0.71, 2.864, 12.854], [4.249, 3.521, 11.86], [11.053, 11.792, 4.729], [2.945, 0.385, 7.523], [5.821, 0.894, 13.741], [3.269, 2.739, 1.347], [5.983, 6.783, 8.671], [3.525, 10.731, 3.934], [14.183, 5.361, 9.9], [11.676, 1.771, 13.855]], "Te": [[3.309, 8.666, 14.274], [7.237, 5.618, 11.041], [1.156, 6.706, 8.06], [7.575, 12.706, 10.211], [12.475, 3.388, 11.911], [12.985, 11.095, 2.551], [8.891, 12.959, 6.35], [11.828, 13.529, 8.621], [2.584, 2.44, 9.239], [6.728, 1.941, 11.529], [13.003, 7.521, 11.064], [0.71, 3.694, 1.056], [4.925, 3.654, 4.409], [9.2, 2.526, 8.759], [0.909, 10.714, 8.94], [10.314, 6.564, 13.605], [9.906, 0.305, 12.54], [9.978, 13.814, 2.459], [14.173, 0.693, 6.261], [13.804, 4.906, 4.653], [12.525, 1.174, 3.973], [10.632, 10.44, 11.589], [3.661, 11.609, 11.791], [10.954, 3.245, 1.439], [4.056, 7.975, 10.149], [6.073, 12.765, 0.032], [11.871, 10.158, 6.894], [13.469, 2.869, 8.123], [5.297, 9.129, 1.833], [1.266, 11.909, 5.366], [14.337, 10.823, 13.136], [4.728, 4.666, 14.364], [11.138, 7.59, 3.852], [2.617, 12.073, 1.653], [8.188, 5.745, 2.141], [2.552, 6.368, 3.234], [9.384, 10.14, 1.034], [4.659, 11.103, 7.56], [13.873, 7.299, 1.012], [4.668, 4.216, 8.504], [5.647, 0.722, 7.65], [13.624, 0.144, 0.146], [1.444, 8.849, 4.01], [7.326, 9.671, 4.554], [5.435, 13.347, 4.003], [4.38, 7.654, 6.37], [1.67, 5.248, 11.894], [8.576, 2.108, 4.559], [8.022, 5.798, 6.182], [3.239, 1.326, 13.324], [7.813, 8.933, 8.523], [0.729, 14.325, 10.768], [7.196, 9.187, 12.645], [11.542, 6.174, 7.702], [2.184, 1.783, 5.186], [6.77, 2.055, 1.492]]}}, "structure_relaxed_by_dft": {"cubic_cell_side_angstrom": 14.432, "positions_angstrom": {"Ge": [[13.699, 7.285, 6.117], [11.894, 3.877, 6.381], [5.849, 10.338, 10.047], [13.425, 12.335, 10.35], [6.425, 7.174, 4.77], [12.042, 12.64, 12.905], [8.742, 8.164, 10.818], [8.364, 11.899, 12.665], [5.427, 14.336, 10.399], [10.557, 6.396, 10.869], [14.422, 0.965, 2.743], [12.886, 6.05, 13.276], [8.492, 3.773, 0.2], [2.814, 12.733, 9.41], [5.425, 7.057, 12.407], [1.876, 9.704, 11.379], [10.154, 8.059, 6.327], [0.519, 12.914, 3.04], [3.576, 5.115, 6.249], [1.107, 9.739, 1.002], [6.904, 3.244, 6.281], [9.805, 9.718, 3.588], [1.602, 13.122, 13.005], [11.314, 12.157, 0.938], [10.369, 1.732, 6.556], [1.223, 4.183, 6.812], [9.917, 11.465, 8.323], [5.349, 6.062, 2.765], [11.319, 1.441, 10.031], [11.393, 9.157, 13.981], [6.176, 12.852, 6.491], [7.278, 13.775, 2.321], [2.07, 6.215, 0.498], [9.633, 4.843, 4.013], [0.743, 3.054, 12.89], [4.254, 3.552, 11.806], [11.119, 11.664, 4.697], [3.027, 0.46, 7.649], [5.801, 0.86, 13.805], [3.212, 2.58, 1.343], [6.071, 6.813, 8.636], [3.657, 10.733, 3.75], [14.257, 5.55, 9.919], [11.691, 1.884, 13.845]], "Te": [[3.382, 8.694, 14.226], [7.437, 5.702, 10.969], [1.201, 6.863, 8.04], [7.619, 12.718, 10.179], [12.503, 3.51, 11.872], [13.042, 10.988, 2.617], [8.824, 12.869, 6.206], [11.783, 13.547, 8.511], [2.62, 2.53, 9.375], [6.772, 1.995, 11.617], [13.067, 7.714, 11.16], [0.759, 3.74, 1.104], [4.961, 3.76, 4.378], [9.272, 2.722, 8.816], [0.921, 10.763, 8.998], [10.275, 6.66, 13.596], [10.01, 0.268, 12.571], [10.223, 14.092, 2.337], [14.405, 0.348, 6.57], [13.886, 4.769, 4.755], [12.277, 0.288, 4.273], [10.663, 10.516, 11.666], [3.789, 11.649, 11.825], [10.93, 3.384, 1.378], [4.14, 7.954, 10.198], [5.994, 12.791, 0.115], [11.997, 10.17, 6.835], [13.463, 2.726, 8.268], [5.258, 9.191, 1.973], [1.241, 12.144, 5.405], [14.407, 10.853, 13.138], [4.638, 4.644, 0.144], [11.12, 7.447, 3.76], [2.592, 12.065, 1.577], [7.999, 5.794, 1.986], [2.391, 6.396, 3.26], [9.317, 10.309, 1.051], [4.494, 11.141, 7.619], [13.967, 7.265, 0.975], [4.81, 4.304, 8.51], [5.786, 0.735, 7.727], [13.688, 0.319, 0.171], [1.488, 8.884, 4.178], [7.287, 9.652, 4.472], [5.166, 13.349, 4.103], [4.428, 7.663, 6.357], [1.772, 5.384, 11.898], [8.633, 2.128, 4.498], [8.182, 5.784, 6.178], [3.193, 1.365, 13.246], [7.878, 9.028, 8.454], [0.603, 0.0, 10.782], [7.138, 9.295, 12.652], [11.619, 6.239, 7.748], [2.127, 1.712, 5.332], [6.705, 1.985, 1.576]]}}, "run_times": ["melt and quench on a learned NEP in LAMMPS, and an anneal on PET-MAD-S 1.6, 6 runs (100 atoms): 686 to 1,038 s each on 4 vCPUs (Intel Xeon).", "r²SCAN+rVV10 relaxation in VASP, 6 runs (100 atoms): 483 to 2,418 s each on 16 vCPUs (AMD EPYC, Intel Xeon).", "r²SCAN response to a field in VASP, 2 runs (100 atoms): 1,969 to 2,316 s each on 16 vCPUs (AMD EPYC).", "r²SCAN+rVV10 force constants in VASP, 2 runs (100 atoms): 620 to 768 s each on 16 vCPUs (AMD EPYC).", "r²SCAN+rVV10 elastic constants in VASP, 6 runs (100 atoms): 798 to 1,278 s each on 16 vCPUs (AMD EPYC, Intel Xeon).", "HSE06 levels in VASP, 4 runs (100 atoms): 149 to 255 s each on 16 vCPUs (AMD EPYC, Intel Xeon).", "r²SCAN optical spectrum in VASP, 4 runs (100 atoms): 328 to 815 s each on 16 vCPUs (AMD EPYC, Intel Xeon).", "r²SCAN response to a field in VASP, with no result, 2 runs: 54 to 55 s each on 16 vCPUs (Intel Xeon)."]}